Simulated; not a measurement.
{"formula": "Ba2Ni2Ir", "space_group": "R-3m", "property": "Bader charges", "method": {"name": "r²SCAN+rVV10, with Bader's analysis of the density", "program": "our DFT code", "known_error": "In our tests on over 100 crystals, our DFT code's and VASP's mean charges of an element differed by 0.01 e in the median, and by about 0.3 e at most, in perchlorates, where our DFT code's match a calculation with all the electrons."}, "notes": ["A Bader charge is not an oxidation state: in a salt it's usually smaller, and in an alloy it also counts how the atoms share the space.", "Our own script averages the atoms' charges, and gives any maximum of the density on a bond between two like atoms of a non-metal or metalloid to those atoms.", "Electrons between the atoms, as in an electride, count as an atom's unless the density has a maximum there.", "The values leave out spin–orbit coupling."], "caution": "Some of these results are doubtful; see the notes after them.", "values": {"mean_charges_e": {"Ba": null, "Ni": -0.26, "Ir": -1.03}, "mean_basin_volumes_Å3": {"Ba": 40.5, "Ni": 14.8, "Ir": 25.0}, "electrons_outside_the_atoms_per_formula_unit": null}, "structure": {"cell": {"a": 4.237, "c": 27.831}, "sites": [["Ba", "6c", 0, 0, 0.422], ["Ni", "6c", 0, 0, 0.3224], ["Ir", "3a", 0, 0, 0]], "relaxed_in": "r²SCAN+rVV10", "starting_structure": "a calculated one from the Alexandria database"}, "ground_state": {"method": "r²SCAN+rVV10", "program": "our DFT code", "energy_above_hull_meV_per_atom": 4, "magnetic_order": "none"}, "notes_on_the_results": {"notes": ["The density has maxima away from the nuclei, whose 0.25 electrons per formula unit belong to no atom.", "Some are so faint that a small change of the density could remove them. Ba has +0.90 e with them and about +0.78 without, so its charge is not settled.", "The basins leave out 6% of the cell, where the density is under 0.001 electrons per bohr³ or belongs to no atom."]}, "run_times": {"this_property": ["Our DFT code, r²SCAN+rVV10 single point with Bader charges (5 atoms, 722 k-points): 24 s on 4 vCPUs (AMD EPYC)."]}}